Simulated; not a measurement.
{"formula": "Ti3NbRu4", "space_group": "Pmmm", "property": "Bader charges", "method": {"name": "r²SCAN, with Bader's analysis of the density", "program": "our DFT code", "known_error": "In our tests on over 100 crystals, our DFT code's and VASP's mean charges of an element differed by 0.01 e in the median, and by about 0.3 e at most, in perchlorates, where our DFT code's match a calculation with all the electrons."}, "notes": ["Sites are numbered by element in the order of the structure's list, and are given only where an element's atoms differ by 0.05 e or more.", "A Bader charge is not an oxidation state: in a salt it's usually smaller, and in an alloy it also counts how the atoms share the space.", "Our own script averages the atoms' charges, and gives any maximum of the density on a bond between two like atoms of a non-metal or metalloid to those atoms.", "Electrons between the atoms, as in an electride, count as an atom's unless the density has a maximum there."], "structure": {"cell": {"a": 3.089, "b": 4.373, "c": 8.74}, "sites": [["Ti", "1a", 0, 0, 0], ["Ti", "2r", 0, 0.5, 0.2456], ["Nb", "1c", 0, 0, 0.5], ["Ru", "1f", 0.5, 0.5, 0], ["Ru", "1h", 0.5, 0.5, 0.5], ["Ru", "2s", 0.5, 0, 0.2466]], "relaxed_in": "r²SCAN", "starting_structure": "a calculated one from the Alexandria database"}, "values": {"mean_charges_e": {"Ti": 1.45, "Nb": 1.16, "Ru": -1.38}, "charges_of_unlike_sites_e": {"Ru1": -1.44, "Ru2": -1.31, "Ru3": -1.38}, "mean_basin_volumes_Å3": {"Ti": 9.2, "Nb": 12.9, "Ru": 19.4}}, "ground_state": {"method": "r²SCAN", "program": "our DFT code", "energy_above_hull_meV_per_atom": 14, "magnetic_order": "none"}, "run_times": {"this_property": ["Our DFT code, r²SCAN single point with Bader charges (8 atoms, 704 k-points): 30 s on 4 vCPUs (AMD EPYC)."]}}